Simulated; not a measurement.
{"formula": "Nb6Ni7", "space_group": "R-3m", "property": "relaxed structure and formation energy", "method": {"name": "r²SCAN", "program": "dft", "known_error": "On magnetic metals in our tests, it missed measured formation enthalpies by 0.08 eV per atom and volumes by 2% on average. Its competing phases and elements may have used any of our builds. Put on one zero, their energies agreed within 0.13 meV per atom in nine of ten, but about one magnetic run in fifty ended in another state."}, "notes": ["A learned potential took the relaxation's first steps, and DFT finished it. No distortion of lower symmetry was looked for, except any that an order of spins or orbitals brings, so the crystal may be unstable against one.", "The hull is built from a list of measured and predicted phases of these elements, in the same method. Most of those were relaxed by a learned potential and then loosely by DFT, which in a few left the potential's cell as it was.", "In our tests the cohesive energies of 22 transition metals missed by 0.4 eV per atom on average, and a compound carries its elements' errors in proportion.", "The states at the Fermi level are averaged over about 0.1 eV.", "A label such as Nb1 counts that element's sites, in the structure's order.", "The formation energy is relative to bcc Nb and ferromagnetic fcc Ni.", "Our list of phases has no other structure of this formula, so none was compared.", "The relaxed crystal is itself among the listed phases, one from the Materials Project.", "r²SCAN can give a metal moments that are too large, or that the real one lacks, and can choose the wrong order."], "caution": "Some of these results are doubtful; see the notes after them.", "values": {"formation_energy_eV_per_atom": -0.211, "energy_above_hull_meV_per_atom": 17, "cohesive_energy_eV_per_atom": 5.69, "band_gap_eV": 0.0, "states_at_fermi_level_per_eV_per_atom": 0.8, "unenhanced_sommerfeld_coefficient_mJ_per_K2_per_mol_of_atoms": 1.89, "density_g_per_cm3": 9.02, "volume_Å3_per_atom": 13.71, "magnetic_order": "antiferromagnetic", "kind_of_order_is_decided_in_this_method": false, "net_moment_μB_per_formula_unit": 0.0, "dimensions_of_bonding": 3, "is_polar": false, "nearest_neighbours_Å": {"Ni–Ni": 2.41, "Nb–Nb": 2.6, "Nb–Ni": 2.66}, "neighbours": {"Nb1": "6 Ni (3 at 2.73 and 3 at 2.81 Å) and 9 Nb (3 at 2.80, 3 at 3.06 and 3 at 3.10 Å)", "Nb2": "12 Ni (3 at 2.69, 3 at 2.81 and 6 at 2.96 Å) and 4 Nb (1 at 2.79 and 3 at 2.86 Å)", "Nb3": "8 Nb at 2.60 to 3.10 Å and 6 Ni at 2.66 Å", "Ni1": "6 Ni at 2.43 Å and 6 Nb at 2.81 Å [icosahedron]", "Ni2": "5 Ni (2 at 2.41 and 3 at 2.43 Å) and 7 Nb at 2.66 to 2.96 Å [icosahedron]"}, "lowest_mixture_of_other_formulas": [{"formula": "Nb7Ni6", "space_group": "R-3m", "share_of_atoms": 0.733, "formation_energy_eV_per_atom": -0.21, "structure_is_from": "the Materials Project"}, {"formula": "NbNi3", "space_group": "Pmmn", "share_of_atoms": 0.267, "formation_energy_eV_per_atom": -0.281, "structure_is_from": "the Materials Project"}], "energy_above_that_mixture_meV_per_atom": 17}, "structure": {"cell": {"a": 4.842, "c": 26.326}, "sites": [["Nb", "6c", 0, 0, 0.1686], ["Nb", "6c", 0, 0, 0.3446], ["Nb", "6c", 0, 0, 0.4506], ["Ni", "3a", 0, 0, 0], ["Ni", "18h", 0.1661, 0.8339, 0.9241]], "relaxed_in": "r²SCAN", "before_relaxation": {"source": "a calculated one from the Materials Project", "space_group": "R-3m", "cell": {"a": 4.859, "c": 26.34}, "sites": [["Nb", "6c", 0, 0, 0.1688], ["Nb", "6c", 0, 0, 0.3441], ["Nb", "6c", 0, 0, 0.4506], ["Ni", "3a", 0, 0, 0], ["Ni", "18h", 0.1661, 0.8339, 0.9243]]}}, "notes_on_the_results": {"notes": ["The magnetic order is undecided, since the lowest states are too close to rank with confidence."]}, "run_times": {"relaxation_and_ground_state": ["The learned potential PET-OMat, first guess at the structure, which DFT may not use (13 atoms): 11 s on 4 vCPUs (AMD EPYC).", "r²SCAN single point, 35 runs: from 14 s to 2.2 min (both of those: 13 atoms, 242 k-points, spin-polarised, light settings) on 4 vCPUs, summing to 37 min.", "r²SCAN single point, 17 runs (13 atoms, 242 k-points, spin-polarised, light settings): 14 to 43 s each on 16 vCPUs (AMD EPYC), summing to 6.5 min.", "r²SCAN single point (26 atoms, 256 k-points, spin-polarised): 4 s on one H100 GPU.", "r²SCAN relaxation, 2 runs (256 k-points, spin-polarised): 13 s (13 atoms, 6 steps) and 50 s (26 atoms, 5 steps) on 16 vCPUs.", "r²SCAN single point, 2 runs (13 atoms, 242 k-points, spin-polarised, light settings): 2.3 to 3.9 min each on 4 vCPUs (AMD EPYC 9R45).", "r²SCAN single point (13 atoms, 242 k-points, spin-polarised, light settings): 2.8 min on 16 vCPUs (AMD EPYC).", "r²SCAN single point with band energies (26 atoms, 256 k-points, bands at 88 k-points, spin-polarised): 3.8 min on 4 vCPUs (Intel Xeon 6975P-C).", "Together these used 5.9 vCPU-hours and 4 s of an H100."]}}